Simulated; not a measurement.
{"formula": "Y3IrC4", "space_group": "C2/m", "property": "electric field gradients and quadrupole couplings", "method": {"name": "r²SCAN", "program": "dft", "known_error": "These runs use's own PAW data, which differ from the ground state's."}, "notes": ["The gradients are for atoms at rest. Vzz is the tensor's principal value of largest size. A coupling is the size of eQVzz/h, for the isotope's tabulated quadrupole moment Q (Stone, IAEA, INDC(NDS)-0833, 2021). A site's number counts its element's sites in the structure's order.", "Spin–orbit coupling is left out, which can move the gradients at and beside Ir. In our tests it moved some heavy elements' by next to nothing, and Bi's in Bi₂Se₃ by over half."], "caution": "Some of these results are doubtful; see the notes after them.", "structure": {"cell": {"a": 16.352, "b": 3.619, "c": 4.246, "beta": 100.47}, "sites": [["Y", "2a", 0, 0, 0], ["Y", "4i", 0.1772, 0, 0.7034], ["Ir", "2d", 0, 0.5, 0.5], ["C", "4i", 0.3251, 0, 0.7818], ["C", "4i", 0.3978, 0, 0.6777]], "relaxed_in": "r²SCAN", "starting_structure": "a calculated one from the Alexandria database"}, "values": {"sites": {"Y1": {"Vzz_1e21_V_per_m2": 20.0, "asymmetry": 0.3}, "Y2": {"Vzz_1e21_V_per_m2": -6.97, "asymmetry": 0.21}, "Ir": {"Vzz_1e21_V_per_m2": -49.2, "asymmetry": 0.23, "Vzz_axis": "towards a neighbouring C", "isotope": "191Ir", "quadrupole_coupling_size_MHz": 970, "highest_NQR_line_MHz": 489}, "C1": {"Vzz_1e21_V_per_m2": -3.63, "asymmetry": 0.24}, "C2": {"Vzz_1e21_V_per_m2": -3.83, "asymmetry": 0.02}}}, "ground_state": {"method": "r²SCAN", "program": "dft", "energy_above_hull_meV_per_atom": 104, "magnetic_order": "none"}, "notes_on_the_results": {"notes": ["By Löwdin's projections in the DFT code, Ir's d orbitals hold 7.90 electrons, and dxy + dx²−y² − (dxz + dyz)/2 − dz² is +0.64, with z along the axis of Vzz. These counts move charge from anions to cations, so they compare only between sites with like neighbours, and to about 0.03 electron. A positive imbalance makes Vzz more positive, but uneven p orbitals, which aren't counted, often outweigh it.", "The gradient at Ir is less sure than the known error says.", "At Y1, Y2, C1 and C2, a coarser mesh of k-points may change the gradient by up to a quarter, or by 0.04 × 10²¹ V/m² where it is small.", "The remaining notes are on the crystal's structure and ground state.", "Another structure of this formula, one built by analogy with a form of Sc₃IrC₄, in space group Immm, lies 25 meV per atom below the crystal."]}, "run_times": {"this_property": ["r²SCAN single point with electric field gradients (8 atoms, 3,648 k-points): 3.8 min on 4 vCPUs (Intel Xeon).", "r²SCAN single point with electric field gradients on a coarser k-mesh as a check (8 atoms, 1,600 k-points): 2.0 min on 4 vCPUs (Intel Xeon).", "r²SCAN single point (8 atoms, 720 k-points): 5 s on 16 vCPUs (AMD EPYC).", "Together these used 25 vCPU-minutes."]}}